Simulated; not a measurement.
{"what": "Modifying a surface, as before an etch: added Cl, on bare Al(111)", "coverage": "12 Cl atoms in the cell, which is 14.5 per nm², or 1 for each (1×1) cell of the unreconstructed face", "series": "The coverage changes, through 1, 3, 4, 6, 9 and 12 in the cell.", "method": "Plane-wave PAW DFT in our DFT code, with a smooth cutoff centred on 570 eV, a shifted 4×4 mesh, a dipole correction, and Gaussian smearing of 0.2 eV, extrapolated to zero. Slabs and gases were relaxed in r²SCAN+rVV10. RPBE and rev-vdW-DF2 are single points on the r²SCAN+rVV10 structures and lattice, and of those only rev-vdW-DF2 has dispersion. The cell keeps the untreated lattice, so a modified layer can be strained. Energies have no zero-point, thermal or spin–orbit terms, and none is a barrier. Each slab's energy had a search for lower electronic states, spin-polarised ones included. Each gas is the lowest of a few shapes, in each functional's own lowest spin, which needn't be the measured ground state.", "starting_surface": "Al₆₀, over 82.7 Å². The slab was cut from the bulk crystal, with 5 atomic layers. The lowest 2 are held at the bulk's places.", "search": "Basin hopping with short anneals, on the learned potentials PET-MAD-XS and PET-MAD-S (1.6), which have no spin, tried 18,226 structures, with the added atoms on the surface, in its bonds and beneath it. From the lowest, 200 more were tried on another learned potential. In at least one round the lowest there didn't count, as part of its layer had come off or stood too high. The lowest structures at a lower coverage (repeated at other sites) and with other added elements were also tried here, first on a learned potential. The surface's own atoms could move, but none was added or lost. A structure didn't count if a molecule had come off, if two like added atoms had bonded, if one lay among the held atoms, or if it stood over 6 Å above the starting top. DFT calculated 20 of them and relaxed 7, with PET-MAD-S choosing the optimiser's steps. DFT ranked them without spin, apart from the few that had a search for lower states. The lowest in this cell needn't be the real surface's form, nor one that it can reach.", "known_errors": "This kind's check against measurements passed for structures, and missed for energies and levels. In r²SCAN+rVV10, 25 bond lengths of adatoms on metals, Si and Ge were off by a mean 1.3% (0.03 Å), and the commonest site was right in all 30 layers, though for I on Ni(100) the lowest structure was a rebuilt one, and not the measured overlayer. It overbound H, O, Cl and I on metals by a mean 12% of the bond to the free atom (0.41 eV in 14 cases, against a mark of 8%), and by 28% in the four with a halogen. On those 14, rev-vdW-DF2 erred by 12% and RPBE by 5%. They take the lowest calculated coverage, which can be below the measured one. In r²SCAN+rVV10, eight changes of a work function, ionisation energy or electron affinity were off by a mean 38% (0.51 eV, against a mark of 25%), and 11 of 12 measured signs were right. The largest error was 87% (2.6 eV), for O on diamond, where the search found a rebuilt layer that the real surface needn't have. Against nine measured enthalpies of reactions among main-group gases, the bare electronic energies were off by a mean 2% (0.16 eV) in r²SCAN+rVV10, 8% in RPBE, 5% in rev-vdW-DF2 and 2% in HSE06. Against four of tungsten's fluorides, which also lack spin–orbit coupling, r²SCAN+rVV10 overbound by a mean 7% (0.9 eV). Removal energies haven't been checked against measurements, and aren't etch rates. They can jump by several eV between coverages, with how well the hole heals. Of about 1,600 whose remaining atoms another calculation also reached, a fifth were over 10% lower with the rest in its lowest known form. RPBE's removal energies can be far below the others'. In one test each on Si, TiN and HfO₂, relaxing the slabs in RPBE at its own volume raised them by 1, 5 and 19% (up to 0.65 eV), which closed under a fifth of that difference. A second search, twice as hard and from another seed, ended over 0.05 eV a cell above or below the first in 3 of 78 plain overlayers, and in 33 of 76 rebuilt layers. Those 33 differed by a median 3% of the mean reaction energy (0.04 eV), and four by over 10%. On the same structures and one k-point, VASP differed from our DFT code by a mean 0.7% in both 173 reaction energies (0.01 eV) and 100 removal energies (0.03 eV). Lower structures can still have been missed. A rebuilt layer's shift of levels depends on the structure that its search ended in, which all the methods share. In 76 such layers a second search moved it by a mean 22% (0.24 eV) in r²SCAN+rVV10, and by up to 2 eV, with a change of sign. It moved 78 plain overlayers' shifts by a mean 4%, and seven of those by 0.05 to 0.5 eV.", "lowest_structure_in_r²SCAN+rVV10": "Back bonds broken in the cell: 25. Added atoms that lie beneath a neighbour: 6. Atoms other than H, N, O, S and halogens that lie over 1.2 Å from the starting places that they best match: 3 Al (up to 5.0 Å; 3 lifted by over 1.5 Å, and at most 4.5).", "reaction_energies_eV (negative is downhill)": [{"reaction": "1/2 Cl₂(g) → Cl(surface)", "mean_from_the_starting_surface": {"r²SCAN+rVV10": -2.32, "RPBE": -1.85, "rev-vdW-DF2": -2.18}, "methods_on_its_sign": "they agree", "mean_from_9_to_12_in_the_cell": {"r²SCAN+rVV10": -2.26, "RPBE": -1.78, "rev-vdW-DF2": -2.11}}, {"reaction": "Cl(g) → Cl(surface)", "mean_from_the_starting_surface": {"r²SCAN+rVV10": -3.63, "RPBE": -3.14, "rev-vdW-DF2": -3.59}, "methods_on_its_sign": "they agree"}, {"reaction": "HCl(g) → Cl(surface) + 1/2 H₂(g)", "mean_from_the_starting_surface": {"r²SCAN+rVV10": -1.36, "RPBE": -0.94, "rev-vdW-DF2": -1.32}, "methods_on_its_sign": "they agree"}], "taking_off_an_atom": {"about": "The energy to take one atom of the surface into the gas, alone or with ligands from within 5 Å. PET-MAD-S ranked up to 12 unlike atoms that have enough within that reach, mostly with only their own and the nearest others, and DFT relaxed what the easiest of those left behind. That had no further search, so each value is an upper bound on its reaction's energy in this cell. A lone atom was taken from a modified site. Bonds and moves are net changes, since a like atom can drop into the hole. Only these products were tried.", "from_this_surface": [{"leaves_as": "AlCl₃(g)", "its_unpaired_electrons_in_r²SCAN+rVV10": 0, "energy_eV": {"r²SCAN+rVV10": 0.95, "RPBE": -0.15, "rev-vdW-DF2": 0.89}, "methods_on_the_sign": "they disagree, though the two with dispersion agree", "bonds_cut": {"Al–Cl": 3}, "net_bonds_gained_by_the_rest": {"Al–Cl": 2}, "its_ligands": "It had 3 of its 3 ligands, but by the net change it left 1 of those behind, and took 1 from other atoms.", "atoms_tried": 3, "largest_move_of_the_rest_Å": 1.9}, {"leaves_as": "AlCl(g)", "its_unpaired_electrons_in_r²SCAN+rVV10": 0, "energy_eV": {"r²SCAN+rVV10": 2.6, "RPBE": 1.87, "rev-vdW-DF2": 2.24}, "methods_on_the_sign": "they agree", "bonds_cut": {"Al–Cl": 3}, "net_bonds_gained_by_the_rest": {"Al–Cl": 4}, "its_ligands": "It had 1 of its 1 ligand already.", "atoms_tried": 3, "largest_move_of_the_rest_Å": 1.88}], "from_the_starting_surface": [{"leaves_as": "Al(g)", "its_unpaired_electrons_in_r²SCAN+rVV10": 1, "energy_eV": {"r²SCAN+rVV10": 4.39, "RPBE": 3.73, "rev-vdW-DF2": 3.83}, "methods_on_the_sign": "they agree", "bonds_cut": {"Al–Al": 9}, "atoms_tried": 1, "largest_move_of_the_rest_Å": 0.04}]}, "the_modified_layer": {"about": "All in r²SCAN+rVV10, as means over each group. For the surface's own atoms, two numbers are the values before and after the modification. Bonds are judged by distance. A back bond joins two of the starting surface's atoms, other than H and terminal groups, and counts as broken once it's 25% longer or another atom has gone into it. ICOHP (more negative for a stronger covalent bond, and not a bond energy) and the bond order ICOBI come from our DFT code's own, still provisional projection, and compare only between bonds of the same elements. Bader's charges are left out where their basins are in doubt. Löwdin's depend on the projection, and show only trends.", "added_atoms": [{"atoms": "4 Cl, bonded to 1 Al", "height_over_those_Å": 1.13, "Bader_charge_e": -0.81, "Löwdin_charge_e": -0.27, "Cl–Al": {"length_Å": 2.081, "ICOHP_eV": -7.3, "ICOBI": 0.92}}, {"atoms": "3 Cl, bonded to 1 Al, with at least one of those over 0.6 Å above it", "height_over_those_Å": -1.02, "Bader_charge_e": -0.84, "Löwdin_charge_e": -0.26, "Cl–Al": {"length_Å": 2.148, "ICOHP_eV": -6.31, "ICOBI": 0.75}}, {"atoms": "3 Cl, bonded to 2 Al, with at least one of those over 0.6 Å above it", "height_over_those_Å": 0.45, "Bader_charge_e": -0.88, "Löwdin_charge_e": -0.18, "Cl–Al": {"length_Å": 2.35, "range_Å": [2.19, 2.56], "ICOHP_eV": -4.34, "ICOBI": 0.51}}, {"atoms": "2 Cl, bonded to 2 Al", "height_over_those_Å": 1.33, "Bader_charge_e": -0.87, "Löwdin_charge_e": -0.14, "Cl–Al": {"length_Å": 2.298, "range_Å": [2.25, 2.36], "ICOHP_eV": -4.52, "ICOBI": 0.54}}], "lowest_and_highest_added_atom_over_the_starting_top_Å": [1.58, 5.65], "mean_distance_to_the_nearest_like_added_atom_Å": {"Cl": 3.44}, "the_surface's_atoms": [{"atoms": "5 Al, bonded to 1 Cl of the added atoms", "rise_Å": -0.08, "Bader_charge_e": [0.01, 0.33], "change_of_Löwdin_charge_e": 0.12, "back_bonds_an_atom": {"before": 9.0, "kept": 7.2, "broken": 1.8}, "kept_back_bonds": {"to": "Al", "length_Å": [2.836, 2.805], "ICOHP_eV": [-1.91, -2.11], "ICOBI": [0.296, 0.329]}}, {"atoms": "3 lifted Al, bonded to 4 Cl of the added atoms", "rise_Å": 4.01, "Bader_charge_e": [0.01, 2.47], "change_of_Löwdin_charge_e": 0.84, "back_bonds_an_atom": {"before": 9.0, "kept": 0.0, "broken": 9.0}}], "broken_back_bonds_in_the_cell": 25}, "levels_eV": {"work_function_before_and_after": {"r²SCAN+rVV10": [4.19, 5.74], "RPBE": [4.02, 5.59], "rev-vdW-DF2": [4.24, 5.81]}, "its_change": {"r²SCAN+rVV10": 1.55, "RPBE": 1.57, "rev-vdW-DF2": 1.57}}, "other_structures": {"others_that_r²SCAN+rVV10_relaxed_to_within_0.01_to_0.2_eV_a_cell": 2}, "structure": {"about": "Relaxed in r²SCAN+rVV10, in Cartesian Å, and without its 36 deepest atoms.", "cell": [[9.77, 0.0, 0.0], [-4.885, 8.461, 0.0], [0.0, 0.0, 29.0]], "added": ["Cl 7.13 2.45 16.94", "Cl 3.96 3.69 16.61", "Cl 1.17 1.62 16.57", "Cl 3.89 7.40 16.52", "Cl 0.82 5.16 16.15", "Cl 4.88 0.78 14.69", "Cl -3.28 7.81 13.98", "Cl 6.08 3.97 13.91", "Cl 8.62 1.46 13.84", "Cl 2.33 3.26 13.59", "Cl 3.29 6.61 13.26", "Cl -0.20 5.72 12.88"], "others": ["Al 1.89 3.41 15.76", "Al 5.62 2.58 15.52", "Al 4.44 8.00 14.62", "Al -3.26 8.39 11.32", "Al 8.94 1.38 11.30", "Al 1.59 2.66 11.23", "Al 6.47 2.90 11.22", "Al -0.79 4.15 11.22", "Al 4.12 1.36 11.21", "Al -0.88 7.11 11.17", "Al 4.14 7.08 11.14", "Al 6.50 5.64 11.02", "Al 3.24 5.65 9.04", "Al 0.82 7.06 9.02", "Al 0.85 4.24 9.01", "Al 3.23 2.84 9.00", "Al 8.11 0.00 8.97", "Al 5.71 1.40 8.91", "Al -1.58 5.65 8.91", "Al 5.66 4.22 8.88", "Al 0.78 1.40 8.87", "Al 8.12 2.80 8.87", "Al 3.23 0.04 8.84", "Al -4.06 7.07 8.81"]}, "run_times": ["r²SCAN+rVV10 relaxation of the starting surface in our DFT code, with other functionals' single points (60 atoms): 284 s on 16 vCPUs (AMD EPYC).", "r²SCAN+rVV10 relaxations of a gas in our DFT code, with other functionals' single points, 7 runs (1 to 4 atoms): 29 to 1,029 s each on 8 vCPUs (AMD EPYC).", "relaxations with the treatment undone, on the learned potential PET-MAD-S (1.6): 31 s on 32 vCPUs (Intel Xeon).", "r²SCAN+rVV10 relaxations of the surfaces that products leave behind, in our DFT code, with other functionals' single points, 2 runs (59 to 68 atoms): 225 to 819 s each on 32 vCPUs (AMD EPYC, Intel Xeon).", "basin hopping on the learned potentials PET-MAD-XS and PET-MAD-S (1.6), 2 runs (72 atoms): 1,445 to 1,729 s each on 16 vCPUs (AMD EPYC).", "random changes to structures, with no calculation: 5 s on 4 vCPUs (Intel Xeon).", "relaxations with a learned potential, and not DFT, 5 runs (72 atoms): 1 to 27 s each on one shared H100.", "r²SCAN+rVV10 relaxations of a coverage's candidates in our DFT code, with other functionals' single points (72 atoms): 1,474 s on 32 vCPUs (Intel Xeon)."]}